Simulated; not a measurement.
{"formula": "AlP", "space_group": "P4_2/mnm", "property": "band gap under pressure", "method": {"name": "r²SCAN, from cells of slightly less and more volume with the shape and atoms relaxed, at 0 K", "program": "dft", "known_error": "In our tests of r²SCAN on nine mostly stiff crystals without moments, the gap's dE/d ln V was on average 1.0 eV from the measured one and its dE/dP 7 meV per GPa, though a soft crystal's error per GPa can be many times that."}, "notes": ["The remaining notes are on the crystal's structure and ground state.", "The gap in r²SCAN is typically 20 to 30% too narrow, by our tests."], "caution": "Some of these results are doubtful; see the notes after them.", "values": {"gap_slope_with_pressure_meV_per_GPa": null, "gap_slope_with_log_volume_eV": null, "least_direct_gap_slope_with_log_volume_eV": 2.31, "hydrostatic_bulk_modulus_GPa": 82.0}, "measured": ["Measured on AlP (F-43m): bulk modulus 95 GPa."], "structure": {"cell": {"a": 6.643, "c": 3.898}, "sites": [["Al", "4f", 0.1721, 0.1721, 0], ["P", "4g", 0.1872, 0.8128, 0]], "relaxed_in": "r²SCAN", "starting_structure": "a calculated one from the Alexandria database"}, "ground_state": {"method": "r²SCAN", "program": "dft", "energy_above_hull_meV_per_atom": 72, "band_gap_eV": 2.16, "magnetic_order": "none"}, "notes_on_the_results": {"notes": ["With 2% less and more volume (steps of 0.02 in ln V), and the shape and atoms relaxed, the pressure changes by +1.70 and −1.58 GPa, which is a bulk modulus of 82.0 GPa. Each 1% of volume changes a by 0.39% and c by 0.23%.", "The r²SCAN gap changes by −30 meV when squeezed and by −18 meV when stretched. Those make no single slope, as the bottom of the conduction bands moves to another k-point when squeezed. The squeezed side alone gives a dE/d ln V of 1.51 eV and the stretched side −0.92, and neither counts as a result.", "The least direct gap changes by −49 meV when squeezed and by +44 meV when stretched, so its dE/d ln V is 2.31 eV and its dE/dP is −28.1 meV per GPa.", "The remaining notes are on the crystal's structure and ground state.", "The crystal lies 72 meV per atom above another structure of this formula, a measured one (COD 9008831) in space group F-43m."]}, "run_times": {"this_property": ["r²SCAN relaxation in a fixed cell, 5 runs (8 atoms, 216 k-points): from 7 s (1 step) to 15 s (3 steps) on 4 vCPUs (AMD EPYC), summing to 56 s.", "r²SCAN single point with band energies, 3 runs (8 atoms): from 5 s (54 k-points, bands at 27 k-points) to 6 s (48 k-points, bands at 38 k-points) on 4 vCPUs (AMD EPYC), summing to 16 s.", "Together these used 4.8 vCPU-minutes."]}}